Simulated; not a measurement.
{"formula": "Na3CuO2", "space_group": "Ibam", "property": "orbital make-up of the electronic states", "method": {"name": "r²SCAN, with Löwdin's projections of the states", "program": "our DFT code", "known_error": "In our tests on 61 crystals, our DFT code and VASP agreed within 0.05 eV on a centre and 1 point on a share nine times in ten, but another choice of orbitals often changes a share by 10 to 60% of itself, and typically moves a centre by 0.1 eV, or by 0.3 for an early metal's d and 0.7 for a metal's p."}, "notes": ["Our DFT code projects the states on free atoms' orbitals, made orthogonal by Löwdin's method, and our own script averages over energy, so counts and shares are approximate.", "A shell's centre is the mean energy of the middle 80% of its filled states, over all its element's atoms, and its marks are the means around their 10% and 90% points. Its count includes its share of the bonds, so a formally empty shell has one too.", "What a shell has below the lowest energy that is counted, as in the 2s bands of N, O and F, is left out, so its count can be short.", "Energies are from the valence-band top, and states are counted down to −12 eV. A shell may have gaps between its marks, so its centre is a mean and needn't be a level. Weight in a distant band can pull a mark far out, and the centre too.", "The shares of the highest filled and the lowest empty state are means over any states that are degenerate with them. Those within 0.3 eV can differ, since a flatter band nearby can outweigh that state.", "The remaining notes are on the crystal's structure and ground state.", "r²SCAN binds monovalent Cu in oxides too weakly against divalent Cu and the metal, by about 0.1 eV for each Cu atom in our test against measurement. So it makes Cu₂O unstable against CuO and Cu, though the real one is stable.", "r²SCAN puts Cu's and Ag's filled d levels too high, so such a compound's gap is typically 0.8 to 1.5 eV too narrow, and can close."], "caution": "Some of these results are doubtful; see the notes after them.", "values": {"filled_shells": {"Cu 3d": {"electrons_per_atom": 9.6, "centre_eV": -1.72, "lower_mark_eV": -3.6, "upper_mark_eV": -0.6}, "O 2p": {"electrons_per_atom": 5.3, "centre_eV": -2.84, "lower_mark_eV": -4.3, "upper_mark_eV": -0.8}}, "shares_within_0.3_eV_of_the_valence_band_top_percent": {"Cu 3d": 68, "O 2p": 17, "the rest": 15}, "shares_within_0.3_eV_of_the_conduction_band_bottom_percent": {"Cu 3d": 24, "O 2p": 10, "the rest": 66}, "shares_of_the_highest_filled_state_percent": {"Cu 3d": 67, "O 2p": 18, "the rest": 15}, "shares_of_the_lowest_empty_state_percent": {"Cu 3d": 28, "O 2p": 7, "the rest": 65}}, "structure": {"cell": {"a": 5.251, "b": 10.404, "c": 5.902}, "sites": [["Na", "4a", 0, 0, 0.25], ["Na", "8g", 0, 0.2618, 0.25], ["Cu", "4d", 0.5, 0, 0], ["O", "8j", 0.2482, 0.1257, 0]], "relaxed_in": "r²SCAN", "starting_structure": "a calculated one from the Open Quantum Materials Database"}, "ground_state": {"method": "r²SCAN", "program": "our DFT code", "energy_above_hull_meV_per_atom": 7, "magnetic_order": "none"}, "notes_on_the_results": {"notes": ["The rest of the states lies in shells that aren't named, such as most elements' outer s, or in no orbital, as between the atoms. At the conduction-band bottom it is so large that the named shells are a poor description. Most metals' empty p shells aren't projected on, so their neighbours' counts and shares take in part of that weight.", "The remaining notes are on the crystal's structure and ground state.", "The crystal lies 7 meV per atom above another structure of this formula, one from the Materials Project in space group P4_2/mnm."]}, "run_times": {"this_property": ["Our DFT code, r²SCAN single point with density of states (12 atoms, 6×6×6 k-mesh, 12×12×12 k-mesh for the density of states): 25 s on 16 vCPUs (Intel Xeon)."]}}